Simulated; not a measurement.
{"formula": "InAlSb2", "space_group": "R3m", "property": "point defect", "of": {"defect": "In vacancy"}, "method": {"name": "r²SCAN+rVV10 supercell at one k-point, searched from several starting structures in PBEsol, corrected for its size, and set against HSE06's band edges", "program": "VASP 6.6.1, with our DFT code for the band edges and the permittivity, and pydefect 0.10.1 for the correction", "known_error": "This sort of defect wasn't checked systematically, but donors' levels deeper than 0.1 eV were 0.4 eV from measured ones on average, and anion vacancies' 0.6 eV; formation energies were 0.5 eV off for Schottky and Frenkel pairs, nearly all in halides, and a like calculation of neutral oxygen vacancies was 0.8 eV off."}, "notes": ["Charges from +1 to −3 were calculated, in a supercell of 48 atoms whose images lie 11.9 Å apart. There, at one mean-value k-point, away from Γ, VASP relaxed 18 defect structures with PBEsol, and then, with r²SCAN+rVV10, the best at each charge that the defect held. A relaxation stops, often at its first step in the second functional, once it is predicted to gain under 4 meV more in the first or 8 meV in the second, and that gain is counted. One that runs out of steps may have up to 50 meV left. The size correction (after Kumagai and Oba) uses a static permittivity of 13.6 to 13.7 by axis.", "At a charge of −1 or above, the vacancy's holes can bond the anions around it in many ways. So further starting structures brought those anions together, or moved one towards the empty site. The most promising new structures, if any, were also relaxed in r²SCAN+rVV10, and count where it finds them clearly lower. A still lower one isn't ruled out.", "The remaining notes are on the crystal's structure and ground state.", "Without spin–orbit coupling, a narrow gap in r²SCAN+rVV10 of a compound of Sb, Te, Hg or Tl can be too wide as well as too narrow.", "With spin–orbit coupling a gap in r²SCAN+rVV10 is usually too narrow, so it needn't be nearer the real one than the gap without."], "caution": "Some of these results are doubtful; see the notes after them.", "values": {"host_band_gap_eV": 1.16, "stable_charges": [-1, -2, -3], "further_charges_may_be_stable": true, "transition_levels": [{"charges": "-1/-2", "above_valence_band_eV": null, "below_conduction_band_eV": null}, {"charges": "-2/-3", "above_valence_band_eV": 0.62, "below_conduction_band_eV": 0.54}], "formation_energy_with_fermi_level_at_valence_band_top_eV": {"-1": null, "-2": 2.82, "-3": 3.44}, "formation_energy_with_fermi_level_in_mid_gap_eV": 1.66, "growth_for_these_energies": {"favours_the_defect": "most", "chemical_potentials_from_elements_at_0_K_eV": {"In": -0.4}, "in_equilibrium_with": ["the phases into which the crystal would decompose, in its place", "elemental Sb", "solid InSb from the Materials Project"]}, "opposite_growth": {"chemical_potentials_from_elements_at_0_K_eV": {"In": 0.0}, "in_equilibrium_with": ["the phases into which the crystal would decompose, in its place", "elemental In"], "adds_to_formation_energy_eV": 0.4}, "unpaired_electrons": {"-2": 1, "-3": 0}}, "structure": {"cell": {"a": 4.48, "c": 21.959}, "sites": [["In", "3a", 0, 0, 0], ["Al", "3a", 0, 0, 0.4989], ["Sb", "3a", 0, 0, 0.1285], ["Sb", "3a", 0, 0, 0.6199]], "relaxed_in": "r²SCAN+rVV10", "starting_structure": "a calculated one from the Alexandria database"}, "ground_state": {"method": "r²SCAN+rVV10", "program": "our DFT code", "energy_above_hull_meV_per_atom": 15, "magnetic_order": "none"}, "notes_on_the_results": {"notes": ["Aligned by the mean electrostatic potential, HSE06's valence-band top lies 0.16 eV below r²SCAN+rVV10's, and its conduction-band bottom 0.07 eV above r²SCAN+rVV10's, whose gap is 0.93 eV with the supercell's settings. These values leave out spin–orbit coupling, which narrows the ground state's gap by 0.22 eV. Unless it is said below, a deep level stays put while those edges move, so its depth changes by that edge's shift.", "The level (−1/−2) isn't given: a further hole may well be held like the one before it, but this method can't show how deeply. It isn't known whether the defect can turn positive. At a charge of −2 the hole has a wide orbital made of the band's own states, so that hole's energy is counted from the valence-band top, and moves with it from r²SCAN to HSE06.", "At a charge of −3, its 4 nearest Sb (at first 2.78 to 2.82 Å away) move by 0.3 to 0.6 Å inwards. At a charge of −2, with one unpaired electron and 30% of the atoms' spin on two Sb, its 4 nearest Sb (at first 2.78 to 2.82 Å away) move by 0.2 to 0.6 Å inwards.", "At a charge of −1 it or the atoms near it can rearrange, but the best such structure that was found misses being stable by 0.20 eV where it comes nearest: one Sb atom nearby moves 2.1 Å, into the empty site, and then has 3 Sb at 2.98 Å and 2 In at 3.25 Å.", "These energies put the crystal 14 meV per atom above its competing phases of other formulas, which is within the functional's error, so it is taken as level with them, which narrows the chemical potentials' range or fixes them.", "The following capture's numbers are only for information, and aren't settled, since a carrier has a wide orbital, which so small a cell confines. At a charge of −3 the defect can capture a hole from the valence-band top, which frees 0.62 eV. The atoms then move, by 1.7 amu^½ Å in mass-weighted distance, and give 0.04 eV to phonons, so the emission peaks at 0.57 eV. They relax too little within the cell for the phonons' energy to be told from noise, but by a classical estimate the band is 0.11 eV wide at half its height at 300 K. As it came, that energy is 23 meV, for a Huang–Rhys factor of 1.9, which is only for information. The two states' parabolas cross 1.9 eV up, which is the classical barrier to capture without light. Any error in HSE06's gap passes into these energies.", "These further numbers aren't settled. A state at a charge of +1 isn't counted, since a carrier is too loosely held for this method to be trusted on its energy. If it is counted, then by r²SCAN+rVV10's own states, at +1, 0, −1, −2 and −3, (−1/−2) lies 0.09 eV inside the valence band, (+1/−2) lies 0.07 eV above the valence-band top and the metastable (0/−1) lies 0.16 eV above the valence-band top. A carrier in a wide orbital is counted from its band edge there, and moves with it from r²SCAN to HSE06. The energy of so spread a hole depends on the cell. At its one k-point, the perfect crystal's highest filled level lies 0.19 eV below the valence-band top.", "With the Fermi level at the valence-band top, Al on In's site and a distant vacancy of Al together cost 0.6 eV less, so there this vacancy may turn into such a pair. Whether a charge more positive than −1 is stable isn't known, since that turns on an energy that this method can't give.", "These numbers aren't settled, and are only for information. With the Fermi level at the valence-band top, the formation energy came out at 2.69 eV or less at a charge of 0 and 2.71 eV or less at −1. A bound isn't a run's energy, but that of the next charge with a weakly bound carrier added.", "With the Fermi level less than 0.01 eV below the conduction-band bottom its energy is below zero, so it would form until it had pushed the Fermi level back.", "The size correction reaches 1.6 eV, so the energy at a charge of −3 is less sure. Only the nearest neighbours are listed, so longer bonds may be left out.", "The remaining notes are on the crystal's structure and ground state.", "The crystal lies 15 meV per atom above another structure of this formula, one from Alexandria in space group I-42d."]}, "run_times": {"this_property": ["Our DFT code, r²SCAN single point, 2 runs (4 atoms): 4 s (108 k-points) and 7 s (338 k-points) on 4 vCPUs (AMD EPYC).", "Our DFT code, r²SCAN single point with band energies, 3 runs (4 atoms, 196 k-points): from 6 s (bands at 3 k-points) to 10 s (bands at 98 k-points) on 4 vCPUs (AMD EPYC), summing to 25 s.", "Our DFT code, HSE06 single point (4 atoms, 108 k-points): 15 s on 16 vCPUs (AMD EPYC).", "Our DFT code, r²SCAN DFPT Γ-point phonons, permittivity and Born charges with their ground state (4 atoms, 196 k-points, 9×9×9 k-mesh for the density and further k-points of its own for the field's response): 57 s on 16 vCPUs (AMD EPYC).", "pydefect, finite-size charge corrections, 22 runs: 1 to 3 s each on 4 vCPUs (Intel Xeon), summing to 44 s.", "Its runs, timed or not, include those on the perfect crystal, and any on an element, but not those behind its hull of competing phases."]}}